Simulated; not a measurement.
{"formula": "CrMnPt2", "space_group": "Pmmm", "property": "altermagnetism and spin splitting", "method": {"name": "r²SCAN", "program": "dft", "known_error": "Its classing of a given order agreed with a second analysis for all 137 antiferromagnets in our tests, so it is as sure as the calculated order and structure."}, "notes": ["In the calculated order, spins are opposed in all of the Cr–Mn pairs at 2.77 Å and in all of the Cr–Cr pairs at 2.78 Å. The real crystal's pattern can be another.", "The values leave out spin–orbit coupling.", "The remaining notes are on the crystal's structure and ground state.", "r²SCAN puts the magnetic metals Cr, Fe and Co too low in energy beside many of their compounds, so one that has been made can seem unstable, most of all where that element is among its competing phases.", "r²SCAN can give a metal moments that are too large, or that the real one lacks, and can choose the wrong order."], "values": {"is_altermagnet": false, "largest_spin_moment_within_a_sphere_μB": 3.94}, "structure": {"cell": {"a": 2.776, "b": 3.765, "c": 5.547}, "sites": [["Cr", "1a", 0, 0, 0], ["Mn", "1c", 0, 0, 0.5], ["Pt", "2t", 0.5, 0.5, 0.2506]], "relaxed_in": "r²SCAN", "starting_structure": "a calculated one from the Alexandria database"}, "ground_state": {"method": "r²SCAN", "program": "dft", "energy_above_hull_meV_per_atom": 30, "magnetic_order": "antiferromagnetic"}, "notes_on_the_results": {"notes": ["It isn't an altermagnet, since a translation takes one spin's atoms to the other's, which makes the two spins' bands the same at every k-point. None of the orders that were searched is one.", "The remaining notes are on the crystal's structure and ground state.", "The crystal lies 30 meV per atom above another structure of this formula, one from our own calculations in space group P4/mmm."]}}